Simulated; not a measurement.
{"molecule": "AsMe2(NiPr2)", "what": "The cross section and rate for the ionisation of (diisopropylamino)dimethylarsine by electrons, with its polarisability, in the gas", "formula": "C8H20AsN", "ligands": {"Me": "methyl", "NiPr2": "diisopropylamido"}, "about": "Each species is calculated as one molecule in vacuum, in its lowest form found. Molecules are chosen to fill series, and some have never been made.", "series": ["The ions of MMe2(NiPr2), in the gas", "The ions of As(NiPr2)X2, in the gas", "The ions of AsMe2X, in the gas"], "method": {"structure": "The lowest form found of the neutral, a singlet, from starts that the learned potential OrbMol-v2 proposed. It was relaxed in ωB97X-D3(BJ), in PySCF.", "cross_section": "The binary-encounter-Bethe (BEB) model of Kim and Rudd (Phys. Rev. A 50, 3954), a formula with no fitted constant, on the binding and kinetic energies of Hartree–Fock orbitals from PySCF 2.15.1. Those are in def2-TZVP. The level with the largest share (91%) of the orbital that ωB97X-D3(BJ)'s ion lacks is moved to ωB97M-V's vertical ionisation energy, as is any that lies above that, and the others keep Hartree–Fock's energies, which are often too deep. The rates depend strongly on those levels, so they're rougher than the peak. It's the total over all the ions that a collision gives, but leaves out excitation followed by autoionisation. Orbitals of like energies are listed together. Atoms beyond Ne have that basis uncontracted, and SBKJC core potentials, after Huo and Kim (Chem. Phys. Lett. 319, 576). Ionisation from those cores is left out.", "on_G₀W₀'s_levels": "The same sum, on ωB97X-D3(BJ)'s orbitals in that basis, with their binding energies from PySCF's G₀W₀ (density-fitted, by analytic continuation), and with no level moved. Each estimates a band of the photoelectron spectrum, without spin–orbit coupling, though beyond about 20 eV a real band often breaks up into satellites. Levels that DFT puts deeper than 40 eV only keep DFT's energies, and are marked so. A level's make-up is Löwdin's, in the free atoms' orbitals.", "dipole_and_polarisability": "ωB97M-V without its VV10 term, in PySCF, with all electrons in x2c-TZVPPall and diffuse functions. The polarisability is the electronic part alone, from the dipole in small static fields."}, "checks_against_measurements": ["On 13 measured peak cross sections of main-group molecules (etchants, CO2 and halides of Si, Ga, Ge and Sn), BEB on Hartree–Fock's levels is off by a mean of 1.54 Å² (20.6%), and it misses the limits that were set beforehand (20% in values, 50% in their differences, and 85% of those with the right sign). Its mean signed error is -9.8%, and its largest is 3.71 Å². Its differences between related molecules are 38% off, and 10 of the 11 that are clearly not zero have the right sign. On those 13, BEB on G₀W₀'s levels is off by 22.7%, and misses the limits too. On 7 more (alcohols, oxides of nitrogen and C2H2), which are too few to judge, the two are off by 12.5% and 20.6%, or 16.1% and 19.5% with a rough value for SiMe4.", "The rates, and the cross sections away from the peak, aren't checked.", "On 240 measured photoelectron bands up to 20 eV, of 50 small closed-shell molecules with no metal (matched in order), G₀W₀ is off by a mean of 0.24 eV (1.6%) and at most 1.0 eV, which passes the limit of 3% that was set beforehand. On 58 measured first bands of closed shells, many with heavy atoms, G₀W₀ is off by a mean of 0.15 eV (1.3%) and at most 0.5 eV, which passes the limit of 3% that was set beforehand. Radicals' aren't checked.", "On 16 measured polarisabilities (of hydrides, halides, three metallocenes and OsO4), ωB97M-V is off by a mean of 0.31 Å³ (3.6%), which passes the limit of 6% that was set beforehand, as do its trends. It had no case like this one, so this counts as unchecked."], "vertical_ionisation_energy_eV": {"ωB97M-V": 7.49, "PBE0-D3(BJ)": 7.29, "r²SCAN-D4": 7.19, "B2GP-PLYP-D3(BJ)": 7.46}, "Hartree–Fock_orbitals_[binding_eV,kinetic_eV,electrons]": [[8.9, 23.0, 2], [9.0, 44.5, 2, "moved to the ionisation energy"], [11.9, 31.3, 4], [12.7, 33.7, 4], [13.6, 31.7, 6], [14.4, 27.4, 4], [14.8, 26.7, 4], [15.1, 26.9, 4], [15.5, 25.0, 4], [16.0, 27.8, 4], [16.9, 26.5, 2], [17.6, 25.5, 2], [18.9, 30.1, 2], [21.2, 29.4, 2], [22.1, 35.0, 2], [25.1, 34.3, 6], [26.1, 34.9, 2], [27.2, 31.8, 2], [28.7, 36.1, 2], [32.6, 42.8, 2], [305.4, 435.9, 16], [422.5, 601.9, 2]], "BEB_cross_section_Å²": {"8 eV": 0.103, "10 eV": 0.756, "12 eV": 1.58, "15 eV": 3.79, "20 eV": 9.92, "30 eV": 19.0, "50 eV": 26.5, "70 eV": 28.0, "100 eV": 27.1, "200 eV": 21.3, "500 eV": 12.4, "1000 eV": 7.45}, "its_peak": {"eV": 72, "Å²": 28.0}, "BEB_rate_coefficient_for_Maxwellian_electrons_m³_per_s": {"kT = 2 eV": {"value": 9.8e-16, "with_the_methods'_highest_and_lowest_ionisation_energies": [9.8e-16, 1.1e-15]}, "kT = 3 eV": {"value": 6.4e-15, "with_the_methods'_highest_and_lowest_ionisation_energies": [6.4e-15, 6.8e-15]}, "kT = 5 eV": {"value": 3.8e-14, "with_the_methods'_highest_and_lowest_ionisation_energies": [3.8e-14, 3.9e-14]}, "kT = 10 eV": {"value": 1.9e-13, "with_the_methods'_highest_and_lowest_ionisation_energies": [1.9e-13, 2e-13]}}, "on_G₀W₀'s_levels": {"G₀W₀_levels_[binding_eV,kinetic_eV,electrons,make-up]": [[7.8, 47.4, 2, "67% N 2p, 23% C 2p"], [8.6, 23.1, 2, "58% As 4p"], [11.0, 34.4, 2, "45% C 2p, 28% H 1s"], [11.2, 28.9, 2, "60% C 2p, 22% As 4p"], [11.9, 34.1, 4, "64% C 2p, 30% H 1s"], [12.7, 32.5, 6, "54% C 2p, 30% H 1s"], [13.6, 28.1, 6, "61% C 2p, 37% H 1s"], [14.0, 27.0, 4, "62% C 2p, 32% H 1s"], [14.4, 26.1, 6, "58% C 2p, 33% H 1s"], [14.8, 28.2, 4, "62% C 2p, 24% H 1s"], [15.5, 27.2, 2, "62% C 2p, 21% H 1s"], [16.2, 26.2, 2, "59% C 2p"], [17.1, 32.1, 2, "45% C 2p, 23% H 1s"], [18.9, 29.5, 2, "22% C 2p, 21% H 1s"], [19.7, 35.5, 2, "29% C 2s, 28% H 1s"], [22.1, 35.2, 6, "50% C 2s, 35% H 1s"], [22.7, 37.5, 2, "41% C 2s, 28% H 1s"], [23.5, 29.8, 2, "41% C 2s, 22% H 1s"], [24.8, 37.0, 2, "61% C 2s, 21% H 1s"], [27.5, 42.9, 2, "37% N 2s, 32% C 2s"], [279.4, 435.5, 16, "99% C 1s", "DFT's"], [391.4, 601.4, 2, "100% N 1s", "DFT's"]], "BEB_cross_section_Å²": {"8 eV": 0.0352, "10 eV": 0.724, "12 eV": 1.72, "15 eV": 4.91, "20 eV": 12.1, "30 eV": 22.3, "50 eV": 30.1, "70 eV": 31.4, "100 eV": 30.1, "200 eV": 23.4, "500 eV": 13.5, "1000 eV": 8.12}, "its_peak": {"eV": 70, "Å²": 31.4}, "BEB_rate_coefficient_for_Maxwellian_electrons_m³_per_s": {"kT = 2 eV": 1.1e-15, "kT = 3 eV": 7.5e-15, "kT = 5 eV": 4.5e-14, "kT = 10 eV": 2.3e-13}, "agreement": "Its first level, at 7.80 eV, is 4% above ωB97M-V's vertical ionisation energy. Its peak is 12% above that on Hartree–Fock's levels, and its rate at kT = 3 eV is 17% above theirs."}, "in_ωB97M-V": {"dipole_moment_D": 0.87, "mean_polarisability_Å³": 20.8}, "atoms_in_ωB97X-D3(BJ)_Å": "As 0.000 0.000 0.000; C -0.679 -1.087 1.475; H -1.488 -1.763 1.162; H -1.062 -0.417 2.260; H 0.148 -1.680 1.891; C -1.739 0.660 -0.617; H -2.139 1.354 0.139; H -1.606 1.211 -1.559; H -2.466 -0.152 -0.770; C 1.556 0.103 -2.884; C 1.557 -1.182 -2.045; C 2.829 -1.292 -1.199; N 0.356 -1.326 -1.216; C -0.659 -2.289 -1.637; C -1.207 -2.027 -3.046; C -0.161 -3.731 -1.485; H 0.650 0.167 -3.505; H 2.435 0.145 -3.548; H 1.586 0.990 -2.230; H 1.558 -2.033 -2.744; H 2.840 -2.243 -0.646; H 3.732 -1.239 -1.829; H 2.879 -0.470 -0.467; H -1.503 -2.172 -0.939; H -1.602 -1.003 -3.129; H -0.427 -2.156 -3.813; H -2.022 -2.731 -3.283; H -0.956 -4.452 -1.736; H 0.165 -3.914 -0.450; H 0.693 -3.934 -2.151", "run_times": ["ωB97X-D3(BJ) relaxations of a neutral species, with its vibrations, and its single points in four functionals and with spin–orbit coupling, and its ions at that structure, its Hartree–Fock orbitals and its dipole in small fields, in PySCF (30 atoms): 1,303 s on 16 vCPUs (Intel Xeon).", "ωB97X-D3(BJ) single points of a neutral and its cation, with the neutral's Hartree–Fock orbitals and G0W0 levels, in PySCF (30 atoms): 283 s on 16 vCPUs (AMD EPYC)."]}